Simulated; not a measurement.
{"formula": "Fr2TlAlH6", "space_group": "Fm-3m", "property": "refractive index and optical absorption", "method": {"name": "r²SCAN by independent particles, moved to HSE06's gap, without excitons, local fields, phonons or spin–orbit coupling", "program": "dft", "known_error": "In our tests on 54 crystals with direct gaps over 1.2 eV, it missed the refractive index measured below the gap by 3% on average, while Abbe numbers were about a quarter too high, and absorption near the edge was often only half the measured."}, "notes": ["If p, d or f levels of Tl form a band edge, spin–orbit coupling mixes them, which can brighten a weak or forbidden transition, though not one that parity forbids.", "The onsets share the error of HSE06's gap. In our tests on 150 semiconductors to which it gave 1 to 4 eV, HSE06 missed the measured gap by 0.3 eV on average, and was up to about 1 eV too narrow in ionic ones.", "Coordinates of k are in the reciprocal axes of the conventional cell.", "The remaining notes are on the crystal's structure and ground state.", "Nearly all the compounds of Fr from which the hull is built are copies of like elements' compounds, so a missing competing phase is likelier than usual.", "The gap in r²SCAN is typically 20 to 30% too narrow, by our tests.", "With spin–orbit coupling a gap in r²SCAN is usually too narrow, so it needn't be nearer the real one than the gap without."], "caution": "Some of these results are doubtful; see the notes after them.", "structure": {"cell": {"a": 8.953}, "sites": [["Fr", "8c", 0.25, 0.25, 0.25], ["Tl", "4a", 0, 0, 0], ["Al", "4b", 0.5, 0.5, 0.5], ["H", "24e", 0.3006, 0, 0]], "relaxed_in": "r²SCAN", "starting_structure": "a guess, made by putting other elements into another crystal's structure, with its cell estimated from like compounds, by learned potentials and a fit to DFT's volumes"}, "values": {"refractive_index_at_long_wavelengths": 2.28, "electronic_permittivity": 5.21, "refractive_index_at_589_nm": 2.55, "abbe_number": null, "onset_of_direct_absorption_at_1_per_μm_eV": 2.74, "onset_above_band_gap_eV": 1.0, "onset_of_direct_absorption_at_10_per_μm_eV": 2.82, "direct_absorption_at_589_nm_per_μm": 0, "efficiency_of_an_ideal_solar_cell_0.5_μm_thick_by_direct_absorption_percent": 4.7}, "ground_state": {"method": "r²SCAN", "program": "dft", "energy_above_hull_meV_per_atom": 70, "magnetic_order": "none"}, "notes_on_the_results": {"notes": ["Every transition is moved up by 0.34 eV, which makes the least direct gap 2.74 eV, as in HSE06. The band gap in HSE06 is 1.74 eV, and without phonons nothing is absorbed between the two.", "The transition across r²SCAN's least direct gap, at a point near k = (1, 0.13, 0), is weak: its Kane energy 2|p|²/m is 1.00 eV, as a mean over polarisations. The first transition at that point whose mean Kane energy is 1 eV or more lies 0.36 eV higher. But absorption is strong just above that gap, so the transition across the least direct gap doesn't describe the edge.", "Up to 10 eV, the mean ε₂, smoothed by 0.1 eV, has 6 peaks, of which the lowest in energy and the most prominent are 7.2 at 3.1 eV, 7.3 at 3.9 eV, 4.4 at 8.1 eV and 5.0 at 9.0 eV.", "The index rises by 0.3606 from 656 to 486 nm, for an Abbe number of 4.3, which doesn't count, since the crystal absorbs at or near those wavelengths.", "Sunlight (AM1.5G) offers 21.3 mA/cm² above the band gap of 1.74 eV, of which a film 500 nm thick on a mirror, with no reflection at its front, absorbs 3.6 by direct transitions. With only the radiative loss of a perfect absorber with that gap, a film's efficiency would be 4.7%. With so indirect a gap a real film also absorbs with a phonon's help, as silicon does, and could be far more efficient.", "Spin–orbit coupling, which is left out, narrows the least direct gap by 0.61 eV, and may move the onsets by as much. A solar cell's efficiency could be far from this one."]}, "run_times": {"this_property": ["HSE06 single point with band energies (10 atoms, 5×5×5 k-mesh, bands at 4 k-points): 16 s on 16 vCPUs (Intel Xeon).", "r²SCAN single point with independent-particle optics, 2 runs (10 atoms, 5×5×5 k-mesh): 10 s (1 k-point for the optics, 16 empty bands) and 56 s (37 empty bands, k·p interpolation between the k-points) on 4 vCPUs (Intel Xeon).", "Together these used 8.7 vCPU-minutes."]}}